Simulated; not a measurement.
{"formula": "Hf2TaAu", "space_group": "P4/mmm", "property": "Mössbauer parameters", "of": {"nucleus": "197Au"}, "method": {"name": "r²SCAN", "program": "dft", "known_error": "Those of linear gold(I) were 11 to 38% too small, and those of square-planar gold(III) up to 1.9 mm/s off, most of all where the measured one is near zero."}, "notes": ["Spin–orbit coupling is left out, which can move the gradients at and beside Hf, Ta and Au. In our tests it moved some heavy elements' by next to nothing, and Bi's in Bi₂Se₃ by over half.", "The line was fitted to shifts from −1.47 to +2.45 mm/s, so one outside that range may be further off."], "structure": {"cell": {"a": 3.31, "c": 7.174}, "sites": [["Hf", "2g", 0, 0, 0.2478], ["Ta", "1c", 0.5, 0.5, 0], ["Au", "1d", 0.5, 0.5, 0.5]], "relaxed_in": "r²SCAN", "starting_structure": "a calculated one from the Alexandria database"}, "values": {"sites": {"Au": {"isomer_shift_mm_per_s": null, "quadrupole_splitting_mm_per_s": -2.59, "Vzz_1e21_V_per_m2": -24.5, "asymmetry": 0, "Vzz_axis": "along c"}}}, "ground_state": {"method": "r²SCAN", "program": "dft", "energy_above_hull_meV_per_atom": 95, "magnetic_order": "none"}, "notes_on_the_results": {"notes": ["The parameters are for atoms at rest. Velocities are for the γ ray of 77.3 keV. The splitting has the sign of eQVzz, for the ground level's tabulated quadrupole moment Q of +547 mb (Stone, IAEA, INDC(NDS)-0833, 2021).", "At Au the isomer shift comes out as +5.51 mm/s.", "By Löwdin's projections in the DFT code, Au's d orbitals hold 9.52 electrons, and dxy + dx²−y² − (dxz + dyz)/2 − dz² is +0.01, with z along the axis of Vzz. These counts move charge from anions to cations, so they compare only between sites with like neighbours, and to about 0.03 electron. A positive imbalance makes Vzz more positive, but uneven p orbitals, which aren't counted, often outweigh it.", "The isomer shift is against a source in Pt, from the density at the nucleus by a straight line that is fitted to the measured shifts of 12 sites. It misses those by nearly a fifth of their range, so the shift isn't given as a value."]}, "run_times": {"this_property": ["r²SCAN single point with electric field gradients (4 atoms, 12,672 k-points): 2.6 min on 4 vCPUs (Intel Xeon).", "r²SCAN single point with electric field gradients on a coarser k-mesh as a check (4 atoms, 5,054 k-points): 63 s on 4 vCPUs (Intel Xeon).", "r²SCAN single point (4 atoms, 2,700 k-points): 14 s on 4 vCPUs (AMD EPYC).", "Together these used 15 vCPU-minutes."]}}